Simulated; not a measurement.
{"material": "amorphous SiO₂/largely crystalline HfO₂ with an oxide layer of 75% Ba and 25% Mg", "family": "dipole layers between amorphous silica and largely crystalline hafnia", "design": {"dopant": "Ba", "codopant": "Mg", "share": 25}, "added_cations_1e14_per_cm2": {"Ba": 5.44, "Mg": 1.81}, "method": "Learned potentials made this structure. NEP89 quenched the two films, and PET-MAD relaxed them, and then, with every mass set to 25 u, melted the middle of the stack at 5000 K, held it at 3200 K for 4.5 ps, cooled it to 1400 K in 9 ps and then to 100 K, and relaxed it. r²SCAN at 500 eV (PAW, Γ point, dipole correction) then relaxed it for up to 12 steps, towards 0.12 eV/Å. Atoms tagged 0 stayed where the potentials put them, and those tagged 2 moved as one body. The undoped stacks' and crystalline oxides' values were calculated beforehand in the DFT code, with the same PAW files. A threshold shift is the vacuum step of a blank, which is the same stack with a layer of HfO₂, less this stack's.", "check_against_measurements": "This method missed its check: for six elements, differences between mean shifts were 0.32 V off, where 0.25 was allowed and predicting no change gives 0.44. That supports a large change's direction, and not its size. The other quantities are unchecked. No measured shift was compared for Ba.", "limits": "There is no silicon channel, gate metal or fixed charge, and the layer was put at the interface by hand. The potentials have no explicit long-range electrostatics. PET-MAD's energies favour large dipoles more than r²SCAN's do, so it probably exaggerates differences between layers. The slab's free faces can set its gap. The melt's height is fixed by an assumed volume for each oxide, which the added thickness mostly repeats.", "note": "This is one small glass. Its step scatters from glass to glass by 0.6 to 1.2 V, depending on the layer, so only the mean of many is a prediction. A state's shares are as the DFT code divides it among the atoms, and another division would give other shares.", "zero_of_the_shifts": "The blank only adds HfO₂ to HfO₂, which should shift nothing, yet its vacuum step lies 0.26 ± 0.05 V from that of the stack with no layer, for an unknown cause. So the zero of these shifts is unsure by about that much, and those from the blank were mostly more negative than the measured ones.", "threshold_shift_of_all_cells_V": {"mean": -1.314, "standard_error": 0.082, "cells": 126, "mean_from_the_stack_with_no_layer": -1.048}, "r2SCAN": {"vacuum_step_hafnia_less_silica_eV": -0.688, "slab_gap_eV": 4.091, "highest_filled_state_shares": {"Si": 0.0, "O": 0.94, "Hf": 0.03, "Ba": 0.02, "Mg": 0.0}, "lowest_empty_state_shares": {"Si": 0.01, "O": 0.47, "Hf": 0.46, "Ba": 0.04, "Mg": 0.01}, "threshold_shift_V": -0.856, "largest_force_left_eV_per_angstrom": 0.065, "dopants": {"Ba": {"effective_coordination_number": 5.76, "oxygen_bond_angstrom": 2.715, "share_of_its_oxygens_on_Si": 0.29, "share_of_its_oxygens_on_Hf": 0.76}, "Mg": {"effective_coordination_number": 3.95, "oxygen_bond_angstrom": 1.989, "share_of_its_oxygens_on_Si": 0.5, "share_of_its_oxygens_on_Hf": 0.67}}, "Si_O_Si_bridges": 45, "oxygens_on_one_Si": 7, "O_O_bonds": 0}, "structure_from_the_learned_potentials": {"cell_angstrom": [10.5, 10.5, 29.0], "elements": "Si O Si Si Si O O O O Si O O Si O O O O O Si O O Si O O Si Si O Si O Si O O O O Si O O Si O Si O O O Si Si O Si Si Si O Si O O O Si O O O O O O O O Si O O O O O Si O O Hf O Hf O O O O O O Hf O O O Hf Hf O Hf O O Hf Hf Hf O O Hf O Hf O O Hf Hf Hf O Hf O O O Hf O O Hf Hf Hf O O O O O O Hf O O Hf O O O O O O O O O O Hf O O Hf Hf O O O O O Ba Mg O O O Mg Ba O Ba O O Ba Ba Ba O", "tags": "0000100111000100000111001101100111011011100001101100001110011011110010002212121222122121222221112111211221222211221221211221112222211111121111111111111111111111", "positions_angstrom": [[8.664, 9.329, 6.166], [10.185, 8.838, 6.105], [7.684, 6.596, 6.019], [7.259, 2.282, 8.445], [8.913, 8.652, 11.151], [2.057, 10.131, 6.087], [5.978, 1.662, 7.651], [3.123, 5.035, 11.499], [4.909, 7.45, 11.806], [2.867, 2.435, 8.992], [9.453, 3.037, 5.172], [3.985, 9.291, 7.562], [4.941, 5.082, 6.192], [8.933, 10.296, 11.358], [10.035, 4.465, 7.421], [1.264, 8.725, 8.15], [8.048, 9.364, 7.686], [1.68, 3.224, 8.218], [7.469, 8.053, 8.485], [6.252, 9.688, 12.541], [3.595, 7.313, 9.49], [2.238, 9.013, 11.936], [6.226, 5.941, 5.676], [8.746, 0.332, 5.555], [5.31, 4.429, 9.12], [3.798, 6.498, 10.937], [8.416, 2.32, 7.329], [9.248, 0.903, 10.197], [4.275, 3.196, 9.111], [5.539, 1.998, 6.105], [4.389, 0.881, 5.835], [1.228, 9.388, 13.149], [10.3, 8.286, 10.34], [7.804, 1.334, 9.625], [3.386, 0.126, 6.876], [2.491, 2.42, 10.588], [0.351, 4.727, 9.889], [2.026, 5.938, 6.039], [9.999, 2.24, 10.691], [5.085, 9.104, 11.698], [6.803, 3.729, 9.072], [6.88, 1.986, 5.182], [7.811, 8.13, 5.417], [4.512, 8.522, 8.863], [0.859, 4.606, 8.335], [10.272, 0.164, 9.165], [10.381, 3.749, 11.114], [1.22, 8.806, 6.529], [2.649, 3.493, 11.837], [5.188, 5.457, 10.354], [9.922, 4.499, 5.792], [8.8, 5.603, 5.397], [1.813, 5.718, 7.64], [5.887, 7.891, 8.344], [1.372, 9.466, 14.87], [1.066, 3.721, 12.254], [8.781, 7.839, 12.491], [4.932, 5.23, 7.795], [3.539, 5.602, 5.574], [1.865, 9.763, 10.543], [2.434, 7.413, 11.749], [0.9, 5.006, 5.276], [4.898, 9.5, 10.121], [0.69, 9.356, 9.5], [7.778, 8.131, 10.072], [2.578, 0.085, 15.147], [4.967, 3.49, 5.881], [1.839, 7.519, 5.786], [9.191, 4.33, 12.03], [8.409, 1.913, 5.758], [7.998, 6.759, 7.633], [3.024, 1.074, 8.12], [6.261, 5.213, 22.302], [7.373, 3.463, 22.012], [1.86, 10.416, 19.417], [10.094, 10.461, 21.814], [3.361, 2.895, 16.543], [7.704, 1.714, 23.826], [8.029, 5.773, 16.844], [4.895, 1.711, 23.778], [10.093, 3.456, 21.81], [3.597, 10.46, 23.401], [8.703, 7.426, 19.221], [2.125, 10.46, 22.009], [7.375, 10.465, 22.012], [7.235, 2.081, 18.081], [1.01, 1.71, 22.291], [8.545, 3.146, 16.569], [1.011, 8.71, 22.294], [2.453, 8.712, 23.824], [2.452, 1.713, 23.817], [8.849, 3.461, 23.399], [1.011, 5.209, 22.292], [7.346, 6.054, 18.709], [6.194, 1.61, 20.042], [8.696, 2.139, 19.418], [6.262, 8.715, 22.3], [0.36, 3.114, 17.717], [0.072, 6.745, 19.49], [6.022, 5.49, 20.159], [4.845, 10.463, 21.818], [4.626, 7.224, 19.684], [10.271, 3.287, 19.675], [8.848, 10.463, 23.401], [7.706, 5.212, 23.828], [10.197, 1.305, 16.51], [10.147, 1.712, 23.77], [4.896, 5.212, 23.777], [2.124, 6.96, 22.01], [6.259, 1.714, 22.301], [5.734, 7.082, 18.047], [3.428, 2.744, 13.036], [3.598, 6.96, 23.402], [3.595, 3.46, 23.401], [9.884, 4.799, 16.923], [10.092, 6.96, 21.81], [4.895, 8.71, 23.774], [3.542, 9.072, 19.464], [2.452, 5.21, 23.823], [8.468, 0.614, 17.16], [1.202, 0.332, 17.656], [8.851, 6.961, 23.402], [7.705, 8.717, 23.828], [6.264, 3.773, 17.675], [3.743, 1.052, 16.675], [3.466, 1.082, 18.897], [4.844, 6.961, 21.817], [10.147, 5.209, 23.767], [4.844, 3.461, 21.818], [2.124, 3.462, 22.006], [10.147, 8.706, 23.77], [1.808, 7.965, 15.221], [0.782, 8.693, 20.023], [5.659, 0.603, 17.658], [4.89, 1.311, 15.022], [6.923, 4.424, 15.719], [9.139, 4.894, 19.053], [7.373, 6.964, 22.017], [9.232, 3.585, 13.995], [5.104, 10.492, 19.566], [3.235, 6.119, 19.001], [0.913, 5.044, 20.225], [6.165, 8.859, 20.165], [1.001, 1.634, 20.187], [0.535, 6.306, 17.628], [3.126, 6.204, 16.5], [3.665, 0.785, 13.605], [8.226, 5.32, 14.41], [5.142, 4.906, 15.027], [7.324, 2.96, 14.23], [4.282, 3.219, 14.772], [0.348, 6.634, 13.42], [3.664, 9.725, 12.388], [8.722, 9.908, 19.639], [10.473, 9.981, 15.46], [0.165, 4.611, 15.103], [7.568, 0.311, 14.351], [6.991, 5.918, 12.315], [3.891, 3.682, 19.404], [9.953, 1.846, 14.604]]}, "structure_after_r2SCAN": {"cell_angstrom": [10.5, 10.5, 29.0], "elements": "Si O Si Si Si O O O O Si O O Si O O O O O Si O O Si O O Si Si O Si O Si O O O O Si O O Si O Si O O O Si Si O Si Si Si O Si O O O Si O O O O O O O O Si O O O O O Si O O Hf O Hf O O O O O O Hf O O O Hf Hf O Hf O O Hf Hf Hf O O Hf O Hf O O Hf Hf Hf O Hf O O O Hf O O Hf Hf Hf O O O O O O Hf O O Hf O O O O O O O O O O Hf O O Hf Hf O O O O O Ba Mg O O O Mg Ba O Ba O O Ba Ba Ba O", "tags": "0000100111000100000111001101100111011011100001101100001110011011110010002212121222122121222221112111211221222211221221211221112222211111121111111111111111111111", "positions_angstrom": [[8.664, 9.329, 6.166], [10.185, 8.838, 6.105], [7.684, 6.596, 6.019], [7.259, 2.282, 8.445], [8.923, 8.676, 11.148], [2.057, 10.131, 6.087], [5.978, 1.662, 7.651], [3.059, 5.073, 11.444], [4.931, 7.449, 11.784], [2.87, 2.435, 8.987], [9.453, 3.037, 5.172], [3.985, 9.291, 7.562], [4.941, 5.082, 6.192], [8.97, 10.321, 11.332], [10.035, 4.465, 7.421], [1.264, 8.725, 8.15], [8.048, 9.364, 7.686], [1.68, 3.224, 8.218], [7.469, 8.053, 8.485], [6.331, 9.665, 12.485], [3.593, 7.315, 9.47], [2.291, 9.061, 11.899], [6.226, 5.941, 5.676], [8.746, 0.332, 5.555], [5.306, 4.427, 9.119], [3.791, 6.518, 10.927], [8.416, 2.32, 7.329], [9.27, 0.9, 10.145], [4.281, 3.189, 9.086], [5.539, 1.998, 6.105], [4.389, 0.881, 5.835], [1.297, 9.49, 13.099], [10.318, 8.293, 10.357], [7.806, 1.335, 9.62], [3.386, 0.126, 6.876], [2.508, 2.423, 10.58], [0.371, 4.76, 9.876], [2.026, 5.938, 6.039], [10.07, 2.234, 10.55], [5.136, 9.096, 11.674], [6.802, 3.731, 9.059], [6.88, 1.986, 5.182], [7.811, 8.13, 5.417], [4.512, 8.522, 8.863], [0.859, 4.606, 8.335], [10.26, 0.132, 9.107], [10.391, 3.732, 11.047], [1.22, 8.806, 6.529], [2.65, 3.525, 11.807], [5.171, 5.442, 10.358], [9.922, 4.499, 5.792], [8.8, 5.603, 5.397], [1.813, 5.718, 7.64], [5.887, 7.891, 8.344], [1.575, 9.552, 14.797], [1.052, 3.678, 12.214], [8.779, 7.884, 12.496], [4.932, 5.23, 7.795], [3.539, 5.602, 5.574], [1.892, 9.789, 10.501], [2.463, 7.458, 11.734], [0.9, 5.006, 5.276], [4.924, 9.502, 10.101], [0.696, 9.355, 9.498], [7.801, 8.139, 10.061], [2.712, 0.241, 15.034], [4.967, 3.49, 5.881], [1.839, 7.519, 5.786], [9.159, 4.25, 11.917], [8.409, 1.913, 5.758], [7.998, 6.759, 7.633], [3.024, 1.074, 8.12], [6.649, 5.259, 22.095], [7.761, 3.509, 21.805], [2.215, 10.459, 19.247], [10.482, 10.507, 21.607], [3.723, 2.995, 16.396], [8.092, 1.76, 23.619], [8.4, 5.836, 16.686], [5.283, 1.757, 23.571], [10.481, 3.502, 21.603], [3.985, 10.506, 23.194], [9.105, 7.515, 19.011], [2.513, 10.506, 21.802], [7.762, 10.511, 21.805], [7.541, 2.144, 17.942], [1.397, 1.756, 22.084], [8.88, 3.22, 16.368], [1.399, 8.756, 22.087], [2.841, 8.758, 23.616], [2.84, 1.759, 23.61], [9.237, 3.507, 23.192], [1.399, 5.255, 22.085], [7.74, 6.154, 18.538], [6.568, 1.642, 19.834], [9.048, 2.224, 19.229], [6.65, 8.761, 22.093], [0.696, 3.141, 17.529], [0.458, 6.786, 19.287], [6.399, 5.558, 19.954], [5.233, 10.509, 21.611], [5.01, 7.271, 19.476], [10.641, 3.331, 19.493], [9.236, 10.509, 23.194], [8.094, 5.258, 23.621], [10.462, 1.341, 16.356], [10.535, 1.758, 23.563], [5.283, 5.258, 23.57], [2.511, 7.006, 21.803], [6.647, 1.76, 22.094], [6.115, 7.138, 17.828], [3.525, 2.838, 12.973], [3.986, 7.006, 23.195], [3.983, 3.506, 23.194], [10.235, 4.827, 16.767], [10.48, 7.006, 21.603], [5.283, 8.756, 23.566], [3.92, 9.112, 19.261], [2.84, 5.256, 23.616], [8.732, 0.686, 17.017], [1.502, 0.387, 17.521], [9.239, 7.007, 23.195], [8.093, 8.763, 23.62], [6.583, 3.841, 17.518], [4.003, 1.143, 16.525], [3.809, 1.126, 18.717], [5.232, 7.007, 21.61], [10.535, 5.255, 23.56], [5.232, 3.507, 21.611], [2.512, 3.508, 21.798], [10.535, 8.752, 23.563], [2.124, 8.082, 15.094], [1.17, 8.724, 19.824], [5.967, 0.682, 17.441], [5.097, 1.32, 14.823], [7.21, 4.506, 15.604], [9.525, 4.972, 18.887], [7.761, 7.01, 21.81], [9.443, 3.568, 13.902], [5.461, 10.527, 19.351], [3.611, 6.188, 18.785], [1.313, 5.078, 20.012], [6.543, 8.908, 19.947], [1.377, 1.697, 19.992], [0.9, 6.352, 17.413], [3.487, 6.3, 16.29], [3.775, 0.876, 13.471], [8.491, 5.362, 14.262], [5.463, 4.998, 14.807], [7.497, 2.991, 14.185], [4.63, 3.269, 14.593], [0.352, 6.782, 13.508], [3.729, 9.753, 12.34], [9.103, 9.97, 19.448], [10.666, 9.963, 15.439], [0.43, 4.617, 14.919], [7.661, 0.303, 14.33], [7.047, 5.895, 12.278], [4.208, 3.749, 19.235], [10.156, 1.805, 14.442]]}, "run_times": ["melt and quench of 2 cells with the learned potential PET-MAD, 64 runs (160 atoms): 1,938 to 5,224 s each on 4 vCPUs (AMD EPYC, Intel Xeon).", "r²SCAN relaxation, 127 runs (160 atoms): 118 to 1,087 s each on 16 vCPUs (AMD EPYC, Intel Xeon).", "HSE06 single point, 4 runs (160 atoms): 480 to 941 s each on 16 vCPUs (AMD EPYC, Intel Xeon)."]}